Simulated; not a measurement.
{"subject": "Segregation of F as an interstitial to the coincidence interface of RuAl(110) with Ti-terminated TiN(111)", "series": ["Guests as interstitials at the coincidence interface of RuAl(110) with Ti-terminated TiN(111), in which the guest changes", "F as an interstitial at the interfaces of RuAl (CsCl type), in which the other material or the faces that meet changes"], "method": "Plane-wave PAW r²SCAN, at a cutoff of 570 eV, with no spin–orbit coupling, zero-point energy or entropy. The periodic cell has 303 sites and one guest for every 1.64 nm² of the interface, 8.9 Å from its images. Its size is fixed, and its second interface, whose atoms are held, is 12.9 Å away across the RuAl. The learned potential PET-MAD proposed forms at the interface from 66 starts, and from more in a second search. r²SCAN relaxed 7 of those forms, mostly the likeliest to be lowest. The perfect crystal, in a cell of 128 sites, was searched likewise. Throughout, the perfect crystal included, the guest is an added atom. It may prefer another sort of site, which isn't compared here. A guest beside a vacancy wasn't tried, and a large one may lie lower there. Nor was it tried on the sites of the TiN or inside that, where it may lie lower. Relaxations ran to 0.015 eV/Å, looser than the program's default, on 3 k-points with a Gaussian smearing of 0.25 eV. Each energy is a single point on 17 k-points, at a smearing of 0.15 eV, with a search for lower electronic states, extrapolated to no smearing. In those the program solves a few k-points and interpolates to the rest, which isn't its default, and the search's trials take a coarser mesh. The other cells' meshes are about as dense. The other methods are such single points on r²SCAN's lowest structures, scaled to their own volume of RuAl: PBEsol (510 eV, lengths × 0.9975) and RPBE (510 eV, lengths × 1.0131). Neighbours are an element's atoms up to 1.25 times as far as its nearest. A segregation energy is a form's energy less that of the guest's lowest form in the perfect crystal, so a negative one means that the interface binds it. Whether the guest would dissolve or precipitate isn't tested.", "known_errors": "In our tests on 6 cases at interfaces, twice the area moved the lowest segregation energy by 0.04 eV on average (8% of the mean size, and at most 0.11 eV), and the change in the work of separation by 0.07 eV on average (8% of the mean size, and at most 0.18 eV). Harder searches on other potentials found a form over 0.05 eV lower, in the bulk or at the interface, in none of 20 random cases, and on the faces in 4 of 20. None of those tests had a compound wire or SiO2. An added guest in a conducting compound has many forms. ", "lab_check": "Too few measurements could be compared to pass or fail our segregation energies at interfaces. Against the only one, a loosely measured enthalpy at Al's interface with Al₂O₃, r²SCAN bound the guest too weakly, by 57% of the measured size.", "clean_interface": {"method": "r²SCAN", "surface_cells_of_wire_and_partner": [13, 21], "angle_between_their_shortest_lattice_vectors_deg": 11.3, "wire_strain_percent": 0, "partner_principal_strains_percent": [1.7, -1.2], "wire_thickness_A": 12.9, "partner_thickness_A": 9.5, "wire_atoms_in_a_full_layer": 26, "wire_atoms_added_at_the_interface": 0, "wires_outer_layers": [{"atoms": 26, "spacing_from_the_partners_first_layer_A": 2.29}], "pairs_across_the_interface": {"Al-N": {"shortest_A": 3.57}, "Al-Ti": {"shortest_A": 2.63, "within_3.37_A": {"pairs_per_nm2": 20.8, "mean_A": 2.97}}, "Ru-N": {"shortest_A": 3.34}, "Ru-Ti": {"shortest_A": 2.37, "within_3.67_A": {"pairs_per_nm2": 28.1, "mean_A": 2.94}}}, "work_of_separation_J_m2": 4.7, "work_of_parting_one_layer_within_the_wire_J_m2": 4.18, "found_by": "learned potentials' searches over translations and the number of the wire's formula units, with the lowest forms relaxed in r²SCAN. The orientation and termination were chosen, and the interface was kept sharp."}, "in_the_perfect_crystal": [{"form": "interstitial", "r²SCAN": {"nearest_site_of_the_clean_cell_A": 1.64, "guest_to_neighbours_A": {"Al": [1.89, 1.89], "Ru": [2.11, 2.12]}, "guest_Voronoi_volume_A3": 10.1, "largest_move_of_the_host_A": 0.47, "guest_Bader_charge_e": -0.96, "guest_Hirshfeld_moment_muB": 0.0}, "PBEsol": {"guest_Hirshfeld_moment_muB": 0.0}, "RPBE": {"guest_Hirshfeld_moment_muB": 0.0}}], "at_the_interface": [{"form": "interstitial, 0.3 Å from the plane, towards the TiN", "such_places_per_nm2": 0.61, "r²SCAN": {"nearest_site_of_the_clean_cell_A": 1.7, "guest_to_neighbours_A": {"Al": [1.88], "Ti": [2.0, 2.04, 2.08], "N": [2.56, 2.6, 2.66]}, "guest_Voronoi_volume_A3": 10.2, "largest_move_of_the_host_A": 0.18, "guest_Bader_charge_e": -0.93, "guest_Hirshfeld_moment_muB": 0.0, "segregation_energy_eV": -3.18}, "PBEsol": {"guest_Hirshfeld_moment_muB": 0.0}, "RPBE": {"guest_Hirshfeld_moment_muB": 0.0}}, {"form": "interstitial, 0.2 Å from the plane, towards the TiN", "such_places_per_nm2": 0.61, "r²SCAN": {"nearest_site_of_the_clean_cell_A": 1.87, "guest_to_neighbours_A": {"Al": [1.98], "Ti": [2.02, 2.11, 2.12], "Ru": [2.27], "N": [2.65, 2.65, 2.7]}, "guest_Voronoi_volume_A3": 10.3, "largest_move_of_the_host_A": 0.32, "guest_Bader_charge_e": -0.91, "guest_Hirshfeld_moment_muB": 0.0, "segregation_energy_eV": -3.05}}, {"form": "interstitial, 0.3 Å from the plane, towards the TiN", "such_places_per_nm2": 0.61, "r²SCAN": {"nearest_site_of_the_clean_cell_A": 1.88, "guest_to_neighbours_A": {"Al": [1.98], "Ti": [2.03, 2.09, 2.1], "Ru": [2.23], "N": [2.62, 2.65, 2.72]}, "guest_Voronoi_volume_A3": 10.4, "largest_move_of_the_host_A": 0.24, "guest_Bader_charge_e": -0.91, "guest_Hirshfeld_moment_muB": 0.0, "segregation_energy_eV": -2.99}}, {"form": "interstitial, 0.4 Å from the plane, towards the TiN", "such_places_per_nm2": 0.61, "r²SCAN": {"nearest_site_of_the_clean_cell_A": 1.65, "guest_to_neighbours_A": {"Al": [1.86], "Ti": [2.01, 2.04, 2.04], "N": [2.52, 2.63, 2.68]}, "guest_Voronoi_volume_A3": 10.2, "largest_move_of_the_host_A": 0.23, "guest_Bader_charge_e": -0.93, "guest_Hirshfeld_moment_muB": 0.0, "segregation_energy_eV": -2.98}}, {"form": "interstitial, 0.3 Å from the plane, towards the TiN", "such_places_per_nm2": 0.61, "r²SCAN": {"nearest_site_of_the_clean_cell_A": 1.9, "guest_to_neighbours_A": {"Ti": [2.02, 2.09, 2.09], "Ru": [2.3], "Al": [2.33, 2.53], "N": [2.61, 2.63, 2.67]}, "guest_Voronoi_volume_A3": 10.6, "largest_move_of_the_host_A": 0.19, "guest_Bader_charge_e": -0.88, "guest_Hirshfeld_moment_muB": 0.0, "segregation_energy_eV": -2.96}}, {"form": "interstitial, 0.3 Å from the plane, towards the TiN", "such_places_per_nm2": 0.61, "r²SCAN": {"nearest_site_of_the_clean_cell_A": 1.88, "guest_to_neighbours_A": {"Ti": [2.01, 2.08, 2.1], "Al": [2.11, 2.6], "Ru": [2.41, 2.88], "N": [2.61, 2.63, 2.71]}, "guest_Voronoi_volume_A3": 10.1, "largest_move_of_the_host_A": 0.18, "guest_Bader_charge_e": -0.91, "guest_Hirshfeld_moment_muB": 0.0, "segregation_energy_eV": -2.93}}], "lowest_form": {"segregation_energy_eV": {"r²SCAN": -3.18, "PBEsol": -3.16, "RPBE": -2.96}, "agreement": "The methods agree on the sign. In r²SCAN, PBEsol and RPBE the interface binds the guest. They span 0.22 eV, or 7% of the largest."}, "cohesion": {"method": "The cell is parted between its two materials by 13 Å of vacuum, with a dipole correction, and relaxed. The change in the work of separation is the guest's energy on the faces less that in its lowest form at the interface (Rice and Wang's measure), so a positive one strengthens it and a negative one embrittles it. This is ideal brittle parting, with no plasticity, and it matters only as far as the guest gathers there. r²SCAN relaxed 5 of the potential's forms on the faces. The two materials stay joined at the cell's second interface.", "lab_check": "This sort missed its lab check, of the sign of a guest's effect on adhesion. With the guest in the lowest form that counted on either face, r²SCAN (in some cases r²SCAN+rVV10) had the right sign in 12 of 13 cases where it lowers a measured adhesion, and in 6 of 11 where it raises one (3 of 11 before we found values on oxides' faces unsound, and stopped counting them). With the guest kept on the wire's face those were 9 of 13 and 9 of 11. Most of the measurements are loose, and a bare face can be far more reactive than a real one.", "doubts": ["Some of these results are doubtful; see the notes after them."], "with_the_guest_on_the_face_of_the_wire": {"form": "added, 1.4 Å beyond the outermost plane of the face of RuAl", "r²SCAN": {"guest_to_neighbours_A": {"Al": [1.77], "Ru": [2.42, 2.44]}, "largest_move_of_the_host_A": 0.19, "guest_Bader_charge_e": -0.86, "guest_Hirshfeld_moment_muB": 0.03, "change_in_work_function_eV": 0.07, "segregation_energy_eV": -4.48}, "PBEsol": {"guest_Hirshfeld_moment_muB": 0.0}, "RPBE": {"guest_Hirshfeld_moment_muB": 0.0}, "change_in_work_of_separation_eV_per_guest": {"r²SCAN": -1.29, "PBEsol": -1.33, "RPBE": -1.48}, "at_this_coverage": {"r²SCAN": {"J_m2": -0.13, "percent_of_the_clean_work": -2.7}}, "agreement": "The methods agree on the sign. In r²SCAN, PBEsol and RPBE it lowers the work of this parting, which isn't the easiest. They span 0.19 eV, or 13% of the largest."}, "with_the_guest_on_the_face_of_the_other_material": {"form": "added, 1.2 Å beyond the outermost plane of the face of TiN", "r²SCAN": {"guest_to_neighbours_A": {"Ti": [2.12, 2.14, 2.14], "N": [2.89, 2.92, 2.93]}, "largest_move_of_the_host_A": 0.03, "guest_Bader_charge_e": -0.83, "guest_Hirshfeld_moment_muB": 0.05, "change_in_work_function_eV": -0.03, "segregation_energy_eV": -6.34}, "PBEsol": {"guest_Hirshfeld_moment_muB": 0.04}, "RPBE": {"guest_Hirshfeld_moment_muB": 0.04}, "change_in_work_of_separation_eV_per_guest": {"r²SCAN": -3.16, "PBEsol": -3.21, "RPBE": -3.26}, "at_this_coverage": {"r²SCAN": {"J_m2": -0.31, "percent_of_the_clean_work": -6.6}}, "agreement": "The methods agree on the sign. In r²SCAN, PBEsol and RPBE it lowers the work of separation of the interface. They span 0.10 eV, or 3% of the largest."}, "notes_on_the_results": {"doubts": ["In r²SCAN, PBEsol and RPBE, on the faces, the cell without the guest is magnetic, and the guest can change its moments.", "The clean RuAl parts more easily within itself, so this isn't where the joint would break, and its own atoms may also gain by staying on the other face."]}}, "structure": {"about": "The lowest form at the interface, relaxed in r²SCAN, in Å, from the guest outwards. The interface is normal to z.", "cell": [[-2.983, 8.436, 0.0], [-17.896, -4.218, 0.0], [0.049, 0.296, 22.402]], "atoms": "F 0.00 0.00 0.00; Al 0.58 -0.22 -1.77; Ti -0.30 -1.82 0.77; Ti 1.78 0.52 0.83; Ti -1.50 1.22 0.75; N 0.31 1.64 1.95; N -1.67 -0.56 1.92; N 1.35 -1.17 1.97; Ru -0.89 2.04 -1.47; Al -2.37 -0.34 -1.70; Ru -1.03 -2.52 -1.39; Ru 2.04 1.99 -1.31; Ti -0.05 0.00 3.14; Ru 1.87 -2.36 -1.46; Ti 0.68 3.25 0.81; Ti -3.36 -1.07 0.80; Ti 2.73 -2.27 0.77; Al 3.41 -0.20 -1.55; Ru -0.91 -0.27 -3.68; N -0.71 -3.38 1.96; N 3.35 1.05 2.00; N -2.75 2.29 1.93; Al 0.60 1.87 -3.64; Ru 2.08 -0.24 -3.68; Ti -1.03 2.80 3.15; Ti 1.98 2.20 3.18; Ti 0.99 -2.85 3.13; Ru -3.69 1.77 -1.48; Ti -2.02 -2.22 3.16; Ti -3.06 0.60 3.12; Ti 2.97 -0.62 3.20; Al 0.53 -2.37 -3.70; Al 0.50 4.10 -1.73; Ti -2.40 -3.82 0.83; Ti 3.64 2.68 0.83; Ti -2.34 3.95 0.78; N -0.37 -1.70 4.38; N -1.37 1.12 4.37; N 1.62 0.53 4.40; Al -2.37 1.82 -3.73; Ti 4.69 -0.09 0.88; Ru -3.87 -2.52 -1.35; Ti -4.48 1.74 0.76; N 2.31 3.87 1.96; N 2.32 -3.97 1.91; Al -2.40 -2.42 -3.66; N -3.69 -2.73 1.99; Al -2.44 3.96 -1.86; N -4.72 0.06 1.92; N 4.35 -1.76 2.01; Ru -3.87 -0.33 -3.68; Al 3.55 1.88 -3.54; Al -5.24 -0.40 -1.60; Al -2.33 -4.67 -1.72; Ru 5.02 1.91 -1.29; N 0.62 3.34 4.40; Ru 4.88 -2.29 -1.35; Ru -0.91 3.98 -3.78; Al 3.53 -2.34 -3.64; N 2.62 -2.30 4.40; Al 3.55 4.08 -1.55; N -3.35 -1.08 4.39; Ru 2.07 4.00 -3.64; Al 0.58 -0.28 -5.81; Ti 1.26 -1.15 5.61; Ti 0.30 1.67 5.63; Ti -1.70 -0.55 5.62; Ru -0.92 -4.54 -3.78; Ti 4.95 1.59 3.19; Ti 3.96 -3.44 3.15; Ti -5.00 -1.59 3.17; Ti -4.03 3.40 3.13; Ru -0.89 1.83 -5.78; Ru 5.02 -0.24 -3.58; Al -2.39 -0.29 -5.82; Ti -5.37 -3.19 0.81; Ru -0.91 -2.40 -5.78; N -2.36 -3.90 4.39; N -2.36 3.93 4.38; Ru 2.08 1.84 -5.71; N 3.62 2.74 4.45; N 4.61 -0.07 4.45; N -4.35 1.72 4.39; Ti 5.69 -2.88 0.84; Ti -6.43 -0.46 0.86; N 5.27 3.26 2.03; Ru 2.08 -2.38 -5.77; Ti -2.67 2.26 5.61; Ti -0.70 -3.36 5.65; N 6.29 0.46 2.00; Al 6.44 -0.22 -1.55; Ti 3.26 1.07 5.69; Al -5.33 1.76 -3.65; N -5.73 2.91 1.95; Ti 3.94 4.41 3.21; Ti -4.05 -4.41 3.17; Al 3.58 -0.27 -5.76; N -0.08 -0.02 6.80; Al -5.34 -2.46 -3.57; Ti 5.96 -1.21 3.23; Ti -6.03 1.20 3.15; Ti 6.58 2.13 0.79; Ru -3.86 -4.57 -3.66; Ru -6.68 1.68 -1.37; Al 0.61 3.95 -5.82; Ru -3.88 1.81 -5.79; Al -5.30 -4.65 -1.59; Ti 2.26 3.89 5.68; Ti 2.27 -3.95 5.64; Ti 4.25 -1.75 5.65; Ti -3.67 -2.79 5.66; N -6.69 -2.12 2.02; Ti -4.67 0.05 5.66; Ru -3.88 -2.41 -5.74; Ru 5.06 3.97 -3.55; Ru -6.80 -2.53 -1.32; N 2.88 -0.61 6.83; N -1.03 2.81 6.81; N 0.93 -2.83 6.84; Al -2.39 3.93 -5.87; N 1.93 2.21 6.88; N -3.00 0.58 6.83; N -2.03 -2.25 6.85; Ti 5.59 4.93 0.85; Al 6.54 1.85 -3.52; N -5.34 -3.29 4.42; N 5.60 -2.89 4.44; Ru -6.82 -0.35 -3.62; Ti 7.65 -0.69 0.86; N -6.34 -0.48 4.42; Al -2.41 -4.52 -5.84; Al 6.53 -2.34 -3.53; N -5.71 -4.92 1.97; Ru 5.06 1.84 -5.65; Ti -7.40 2.33 0.81; Al 3.58 3.95 -5.72; Al 6.61 3.92 -1.52; Al -5.36 -0.30 -5.78; N 7.30 -2.34 2.04; Ru -0.89 -0.29 -7.93; Ru 5.07 -2.37 -5.70; N -7.72 0.68 1.98; Al 0.60 1.81 -7.86; Ru 2.09 -0.31 -7.88; Ti -0.43 -1.67 7.98; Ti 1.53 0.51 8.00; Ti -1.35 1.15 7.99; N 6.60 2.14 4.47; Al 0.60 -2.40 -7.88; Ru 8.06 1.80 -1.31; Al -8.21 -0.41 -1.54; Ti 5.26 3.28 5.71; Ru 8.02 -2.30 -1.27; Al -2.39 1.82 -7.90; Ti 6.23 0.48 5.72; Ti -5.66 2.85 5.63; Ti 6.91 3.81 3.24; Al -2.40 -2.39 -7.88; Ti -7.01 -3.79 3.18; N -3.99 3.39 6.81; Ti 7.92 1.00 3.19; N 3.91 -3.40 6.86; N 4.90 1.60 6.94; N -4.97 -1.66 6.87; Ti 2.53 -2.28 7.96; Al 6.55 -0.27 -5.69; Ti -8.00 -1.00 3.21; N 5.60 4.95 4.47; Al 3.57 1.81 -7.76; Ti 0.61 3.41 8.03; Ti -3.36 -1.09 8.02; Ti -8.35 -2.62 0.78; Ru 8.03 -0.27 -3.57; Ru -3.88 -0.27 -7.91; N 7.59 -0.67 4.46; N -7.33 2.33 4.42; N 8.23 2.68 2.04; Ru -0.88 3.92 -7.93; Al 3.60 -2.41 -7.84; Ru -6.84 -4.55 -3.59; Ti -6.64 -2.17 5.68; Ru 2.10 3.92 -7.87; Al -5.37 -4.52 -5.75; N -3.99 -4.46 6.82; N 3.93 4.43 6.90; Ru -6.86 1.80 -5.72; N 5.87 -1.19 6.88; N -5.94 1.18 6.87; Ru -0.90 -4.50 -7.94; Ti -7.33 -5.49 0.82; Ru -6.85 -2.41 -5.67; Al -8.31 1.77 -3.56; Ti 3.56 2.80 8.02; Ti -4.25 1.73 8.00; Ti 4.49 -0.09 8.07; Ti -2.34 3.95 8.05; Ti -2.33 -3.96 8.06; N 7.24 5.50 2.02; Ru 5.09 -0.30 -7.81; Al -8.33 -2.43 -3.53; Ti -9.41 0.12 0.84; Ti -5.68 -4.99 5.67; N 9.25 -0.11 1.99; Al 6.56 3.94 -5.67; Ti 7.26 -2.35 5.71; Ti -7.65 0.65 5.69; Al 6.57 6.03 -3.52; Ru 8.08 3.91 -3.56; Al 9.52 -0.30 -1.57; Ti 8.92 -1.81 3.22; Al -5.39 1.83 -7.87; Ti -9.00 1.81 3.19; Al -5.37 -2.37 -7.82; N -8.33 -2.68 4.45; Ru -3.90 -4.49 -7.90; Ru -9.75 1.74 -1.27; Ru 8.06 1.83 -5.63; Al 0.63 -0.33 -10.04; Ru 5.07 3.93 -7.80; Al -8.34 -0.29 -5.71; Ru 8.05 -2.38 -5.65; Ru -0.82 -0.07 10.10; N -7.33 -5.50 4.45; Ti 5.55 -2.88 8.06; Ti -6.27 -0.48 8.04; Ti -5.31 -3.39 8.03; Ru -0.88 1.79 -10.01; Al 6.57 1.83 -7.70; Ru 2.11 1.76 -9.94; Ru -0.88 -2.40 -10.00; N -9.32 0.13 4.46; Al -2.39 -0.27 -10.05; Ti 8.26 2.67 5.71; Ru -6.87 -0.26 -7.85; Ru 2.33 -0.08 10.19; Al 6.57 -2.40 -7.78; Ru 2.14 -2.44 -9.98; N -6.99 -3.85 6.85; N 6.96 3.80 6.93; N 7.90 0.99 6.91; N -7.94 -1.05 6.89; Al 3.64 -0.34 -9.94; Al 0.68 1.98 10.39; Ti 6.57 2.12 8.05; Al 0.77 -2.16 10.39; Ti 7.28 5.48 5.74; Al 0.63 3.88 -10.03; Ti 9.22 -0.14 5.70; Al -2.39 2.13 10.36; Ru -3.93 0.10 10.11; Al -2.32 -2.08 10.40; Ru -3.91 1.85 -10.01; Ru -3.90 -2.35 -9.98; Ru -0.79 4.15 10.14; Ru -0.85 -4.18 10.15; Ti 5.64 4.93 8.08; Ti -7.24 2.32 7.98; Al 0.61 -4.52 -10.05; Ti 7.51 -0.68 8.07; Al 9.55 -0.29 -5.69; Ru 2.18 4.09 10.14; Ru 5.08 1.78 -9.81; Ru 8.07 -0.28 -7.79; Al -2.41 -4.46 -10.03; Al 3.58 3.90 -9.94; Al 3.79 -2.18 10.38; Ru -6.86 -4.48 -7.83; Al 3.73 1.96 10.56; Al -5.42 -0.23 -10.01; N 8.89 -1.80 6.92; Ru 5.11 -2.43 -9.94; N -8.95 1.79 6.92; Ru -9.84 1.81 -5.66; Al -8.37 1.84 -7.80; Ru 5.36 -0.05 10.28; Ru -3.89 -4.07 10.16; Al -8.34 -2.38 -7.73; Ti -8.29 -2.76 8.01; Ru 8.04 3.95 -7.79; Al 6.62 -0.30 -9.88; Al -5.39 -1.95 10.43; Al -5.46 2.24 10.38; Ru 5.06 4.09 10.25; Ti -7.32 -5.50 8.05; Al -5.41 -4.44 -10.00; Ti -9.20 0.12 8.09; Ru -6.91 1.89 -9.95; Ru -6.88 -2.33 -9.90; Ru -7.01 0.15 10.21; Al 6.52 3.94 -9.86; Al 9.54 -2.39 -7.76; Al 6.73 -2.16 10.45; Al 6.64 2.10 10.68; Ru 8.06 1.86 -9.80; Ru -6.82 -4.09 10.18; Ru 8.06 -2.40 -9.89; Al -8.40 -0.22 -9.92; Ru 8.22 0.11 10.24; Al -8.44 2.23 10.44; Al -8.36 -1.95 10.56; Ru 7.90 4.28 10.32; Al 9.56 -0.26 -9.92; Ru -9.87 1.86 -9.91; Al 9.53 -2.06 10.49"}, "run_times": ["relaxations with the learned potential PET-MAD, which propose the guest's sites, 4 runs (128 to 303 atoms): 161 to 1,005 s each on 16 vCPUs (AMD EPYC, Intel Xeon).", "r²SCAN relaxation, 9 runs (128 to 129 atoms): 159 to 689 s each on 8 vCPUs (AMD EPYC).", "r²SCAN single point, with a search for lower electronic states, in the DFT code, 4 runs (128 to 304 atoms): 35 to 412 s each on one H100.", "r²SCAN single point, with a search for lower electronic states, in the DFT code, 10 runs (129 to 304 atoms): 74 to 296 s each on one H200.", "PBEsol stresses of the perfect crystal, for its lattice, in the DFT code (2 atoms): 5 s on 16 vCPUs (AMD EPYC).", "PBEsol single point, with a search for lower electronic states, in the DFT code, 5 runs (128 to 304 atoms): 20 to 66 s each on one H200.", "RPBE stresses of the perfect crystal, for its lattice, in the DFT code (2 atoms): 5 s on 16 vCPUs (AMD EPYC).", "RPBE single point, with a search for lower electronic states, in the DFT code, 5 runs (128 to 304 atoms): 22 to 74 s each on one H100.", "r²SCAN relaxation, 7 runs (303 to 304 atoms): 555 to 833 s each on 16 vCPUs (AMD EPYC, Intel Xeon).", "r²SCAN relaxation, 6 runs (303 to 304 atoms): 24 to 182 s each on one H100.", "r²SCAN single point, with a search for lower electronic states, in the DFT code, in which at least one calculation stopped for want of memory (303 atoms): 1,480 s on 32 vCPUs (Intel Xeon).", "PBEsol single point, with a search for lower electronic states, in the DFT code, 3 runs (304 atoms): 44 to 69 s each on one H100.", "RPBE single point, with a search for lower electronic states, in the DFT code, 3 runs (303 to 304 atoms): 45 to 81 s each on one H200.", "r²SCAN relaxation, 3 runs (303 to 304 atoms): 87 to 100 s each on one H200."]}